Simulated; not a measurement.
{"formula": "SrAlON", "space_group": "Pca2_1", "property": "orbital make-up of the electronic states", "method": {"name": "r²SCAN, with Löwdin's projections of the states", "program": "our DFT code", "known_error": "In our tests on 61 crystals, our DFT code and VASP agreed within 0.05 eV on a centre and 1 point on a share nine times in ten, but another choice of orbitals often changes a share by 10 to 60% of itself, and typically moves a centre by 0.1 eV, or by 0.3 for an early metal's d and 0.7 for a metal's p."}, "notes": ["Our DFT code projects the states on free atoms' orbitals, made orthogonal by Löwdin's method, and our own script averages over energy, so counts and shares are approximate.", "A shell's centre is the mean energy of the middle 80% of its filled states, over all its element's atoms, and its marks are the means around their 10% and 90% points. Its count includes its share of the bonds, so a formally empty shell has one too.", "What a shell has below the lowest energy that is counted, as in the 2s bands of N, O and F, is left out, so its count can be short.", "Energies are from the valence-band top, and states are counted down to −12 eV. A shell may have gaps between its marks, so its centre is a mean and needn't be a level. Weight in a distant band can pull a mark far out, and the centre too.", "The shares of the highest filled and the lowest empty state are means over any states that are degenerate with them. Those within 0.3 eV can differ, since a flatter band nearby can outweigh that state.", "The rest of the states lies in shells that aren't named, such as most elements' outer s, or in no orbital, as between the atoms. At the lowest empty state it is so large that the named shells are a poor description. Most metals' empty p shells aren't projected on, so their neighbours' counts and shares take in part of that weight.", "The empty d shell of Sr is projected on for the shares, and not for the counts.", "The d shell of Sr is wide enough to take in part of the neighbours' states, so its weight in the filled states can be too high.", "The remaining notes are on the crystal's structure and ground state.", "The gap in r²SCAN is typically 20 to 30% too narrow, by our tests."], "values": {"filled_shells": {"Al 3p": {"electrons_per_atom": 0.8, "centre_eV": -3.17, "lower_mark_eV": -4.8, "upper_mark_eV": -1.2}, "O 2p": {"electrons_per_atom": 5.3, "centre_eV": -3.26, "lower_mark_eV": -4.6, "upper_mark_eV": -2.0}, "N 2p": {"electrons_per_atom": 4.7, "centre_eV": -2.03, "lower_mark_eV": -4.8, "upper_mark_eV": -0.4}}, "shares_within_0.3_eV_of_the_valence_band_top_percent": {"N 2p": 84, "Sr 4d": 6, "O 2p": 4, "Al 3p": 2, "the rest": 4}, "shares_within_0.3_eV_of_the_conduction_band_bottom_percent": {"Sr 4d": 56, "N 2p": 2, "Al 3p": 2, "O 2p": 1, "the rest": 38}, "shares_of_the_highest_filled_state_percent": {"N 2p": 86, "Sr 4d": 5, "O 2p": 5, "Al 3p": 1, "the rest": 3}, "shares_of_the_lowest_empty_state_percent": {"Sr 4d": 8, "Al 3p": 2, "N 2p": 1, "the rest": 89}}, "structure": {"cell": {"a": 5.831, "b": 7.338, "c": 5.32}, "sites": [["Sr", "4a", 0.0543, 0.1718, 0], ["Al", "4a", 0.086, 0.593, 0.0047], ["O", "4a", 0.0012, 0.1638, 0.4882], ["N", "4a", 0.1367, 0.5443, 0.3428]], "relaxed_in": "r²SCAN", "starting_structure": "a calculated one from the Open Quantum Materials Database"}, "ground_state": {"method": "r²SCAN", "program": "our DFT code", "energy_above_hull_meV_per_atom": 89, "magnetic_order": "none"}, "run_times": {"this_property": ["Our DFT code, r²SCAN single point with density of states, 2 runs (16 atoms, 100 k-points, 880-point k-mesh for the density of states): 32 to 36 s each on 16 vCPUs (AMD EPYC).", "Of these, the runs added for the analysis of the shells (methods run: r²SCAN) used 9.6 vCPU-minutes.", "Of these, the runs added for the analysis of the band edges (methods run: r²SCAN) used 8.5 vCPU-minutes.", "A calculation may also rest on runs that weren't added for it."]}}